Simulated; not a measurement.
{"formula": "Cs2RbUCl6", "space_group": "Pmmn", "property": "refractive index and optical absorption", "method": {"name": "r²SCAN+U by independent particles, moved to HSE06's gap, without excitons, local fields, phonons or spin–orbit coupling", "program": "dft", "known_error": "We have no test on magnets, and in our tests on 54 other crystals with direct gaps over 1.2 eV, it missed the refractive index measured below the gap by 3% on average."}, "notes": ["In a magnet one shift for all transitions is crude, and those within an ion's own shell, which colour many such crystals, are missing. With uranium, spin–orbit coupling could lower the edge by anything from almost nothing to about 1.2 eV, and no value from this spectrum is corrected for that. If p, d or f levels of uranium form a band edge, spin–orbit coupling mixes them, which can brighten a weak or forbidden transition, though not one that parity forbids. r²SCAN+U misplaces the f levels of uranium, so the transitions from or to them are unreliable.", "Spin–orbit coupling, which is left out, splits a partly filled f shell, and may change the gap and this spectrum markedly.", "The onsets share the error of HSE06's gap. We have no test on such magnets, and in our tests on four magnetic dioxides of actinides HSE06 missed the measured gap by 0.3 eV on average.", "The remaining notes are on the crystal's structure and ground state.", "The ground state's moments on uranium are the spins alone, without the orbital moments that spin–orbit coupling brings. The real moments on uranium, and their order, may be quite different, or they may vanish.", "In our tests on UO₂, CeO₂ and CeF₃, the gap in r²SCAN+U was about 1 to 3 eV too narrow (against the measured gaps in Chen and Kaltsoyannis, J. Phys. Chem. C 126, 11426, 2022; Lukens et al., Chemical Science, 2023; and Itoh et al., Journal of Luminescence, 2009).", "With spin–orbit coupling a gap in r²SCAN+U is usually too narrow, so it needn't be nearer the real one than the gap without.", "r²SCAN+U can choose the wrong magnetic order, or give one to a crystal that really has none."], "caution": "The crystal's structure or ground state is in some doubt; see the notes after the results.", "values": {"refractive_index_at_long_wavelengths": 1.61, "electronic_permittivity": 2.58, "refractive_index_at_589_nm": 1.64, "refractive_index_at_589_nm_by_polarisation": {"along a": 1.65, "along b": 1.64, "along c": 1.64}, "birefringence_at_long_wavelengths": 0.005, "birefringence_at_589_nm": 0.006, "abbe_number": null, "onset_of_direct_absorption_at_1_per_μm_eV": 2.96, "onset_above_band_gap_eV": 0.35, "onset_of_direct_absorption_at_10_per_μm_eV": 3.23, "direct_absorption_at_589_nm_per_μm": 0, "efficiency_of_an_ideal_solar_cell_0.5_μm_thick_by_direct_absorption_percent": 3.7}, "structure": {"origin_choice": 2, "cell": {"a": 7.889, "b": 11.644, "c": 8.949}, "sites": [["Cs", "4e", 0.25, 0.0368, 0.1834], ["Rb", "2a", 0.25, 0.25, 0.6987], ["U", "2b", 0.25, 0.75, 0.7931], ["Cl", "4e", 0.25, 0.513, 0.7989], ["Cl", "4f", 0.0146, 0.25, 0.4062], ["Cl", "4f", 0.5099, 0.25, 0.9797]], "relaxed_in": "r²SCAN+U (U = 1 eV on uranium)", "starting_structure": "a calculated one from the Alexandria database"}, "ground_state": {"method": "r²SCAN+U", "program": "dft", "energy_above_hull_meV_per_atom": 29, "magnetic_order": "ferromagnetic", "kind_of_order_is_decided_in_this_method": false}, "notes_on_the_results": {"notes": ["Every transition is moved up by 0.38 eV, which makes the least direct gap 2.62 eV, as in HSE06. That is also its band gap, to within 0.02 eV.", "The transition across r²SCAN+U's least direct gap, at Γ, is forbidden or nearly so: its Kane energy 2|p|²/m is under 0.01 eV. No transition at that point up to 3.0 eV higher has a mean Kane energy of 1 eV.", "Direct absorption that is under 1 per μm, but can still matter in a thick piece, begins at the least direct gap of 2.62 eV.", "The polarisations' onsets lie close together: their spread, from where one reaches 1 per μm to where all do, is 0.01 eV.", "Up to 10 eV, the mean ε₂, smoothed by 0.1 eV, has peaks of 0.83 at 3.3 eV, 2.9 at 7.4 eV and 2.5 at 8.3 eV.", "The mean index rises by 0.0422 from 656 to 486 nm, for an Abbe number of 15.2, which doesn't count, since the crystal absorbs at or near those wavelengths.", "Sunlight (AM1.5G) offers 4.9 mA/cm² above the band gap of 2.61 eV, of which a film 500 nm thick on a mirror, with no reflection at its front, absorbs 1.8. With only the radiative loss of a perfect absorber with that gap, a film's efficiency would be 3.7%.", "The remaining notes are on the crystal's structure and ground state.", "The magnetic order is undecided, since the lowest states are too close to rank with confidence. The spins lie 7.9 Å or more apart and hardly couple, so they would be paramagnetic at all but the lowest temperatures."]}, "run_times": {"this_property": ["HSE06 single point with band energies, 2 runs (20 atoms, 12 k-points, bands at 6 k-points, spin-polarised): 6.0 to 9.2 min each on 32 vCPUs (Intel Xeon).", "PBEsol+U single point, 3 runs (20 atoms, 4 k-points, spin-polarised): 22 s to 1.8 min each on 4 vCPUs (Intel Xeon), summing to 2.7 min.", "PBEsol+U search for the lowest filling of the orbitals (20 atoms, 4 k-points, spin-polarised, light settings): 8.7 min on 4 vCPUs (Intel Xeon).", "r²SCAN+U single point with independent-particle optics, 2 runs (20 atoms, 72 k-points, spin-polarised): 2.1 min (1 k-point for the optics, 68 empty bands) and 18 min (160 empty bands, k·p interpolation between the k-points) on 16 vCPUs.", "Together these used 14 vCPU-hours."]}}